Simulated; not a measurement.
{"formula": "Mn2(SO4)3", "space_group": "C2/c", "property": "relaxed structure and formation energy", "method": {"name": "r²SCAN+U (U = 1.7 eV on Mn)", "program": "dft", "known_error": "On oxides and halides with a U in our tests, it missed measured formation enthalpies by 0.03 eV per atom and volumes by 1% on average. Its competing phases and elements may have used any of our builds. Put on one zero, their energies agreed within 0.13 meV per atom in nine of ten, but about one magnetic run in fifty ended in another state."}, "notes": ["A learned potential took the relaxation's first steps, and DFT finished it. No distortion of lower symmetry was looked for, except any that an order of spins or orbitals brings, so the crystal may be unstable against one.", "The hull is built from a list of measured and predicted phases of these elements, in the same method. Most of those were relaxed by a learned potential and then loosely by DFT, which in a few left the potential's cell as it was.", "The energies of the metals with a U, and of O₂, F₂ and Cl₂, each have a shift that is fitted to measured formation enthalpies.", "A label such as S1 counts that element's sites, in the structure's order.", "The formation energy is relative to Mn's fitted energy, orthorhombic S₈ and O₂'s fitted energy.", "In our tests on oxides, the gap in r²SCAN with a U missed measured ones by 0.5 eV on average, and was about as often too wide as too narrow.", "r²SCAN+U can choose the wrong magnetic order, or give one to a crystal that really has none."], "caution": "Some of these results are doubtful; see the notes after them.", "structure": {"cell": {"a": 13.095, "b": 8.308, "c": 9.038, "beta": 120.29}, "sites": [["Mn", "8f", 0.1183, 0.2501, 0.0386], ["S", "4e", 0, 0.0288, 0.25], ["S", "8f", 0.1455, 0.3933, 0.6616], ["O", "8f", 0.02, 0.367, 0.6191], ["O", "8f", 0.0573, 0.1248, 0.1782], ["O", "8f", 0.0936, 0.0747, 0.8853], ["O", "8f", 0.1712, 0.3277, 0.5393], ["O", "8f", 0.1689, 0.4292, 0.1915], ["O", "8f", 0.2175, 0.3244, 0.8399]], "relaxed_in": "r²SCAN+U (U = 1.7 eV on Mn)", "before_relaxation": {"source": "a calculated one from the Alexandria database", "space_group": "C2/c", "cell": {"a": 13.836, "b": 8.49, "c": 9.349, "beta": 122.69}, "sites": [["Mn", "8f", 0.111, 0.2456, 0.0504], ["S", "4e", 0, 0.0219, 0.25], ["S", "8f", 0.1449, 0.395, 0.6562], ["O", "8f", 0.0267, 0.3568, 0.6208], ["O", "8f", 0.0574, 0.1164, 0.1862], ["O", "8f", 0.0914, 0.0791, 0.89], ["O", "8f", 0.1605, 0.3497, 0.5226], ["O", "8f", 0.1631, 0.4309, 0.1986], ["O", "8f", 0.2246, 0.3168, 0.8255]]}}, "values": {"formation_energy_eV_per_atom": -1.626, "energy_above_hull_meV_per_atom": 42, "band_gap_eV": 1.4, "gap_is_direct": true, "least_direct_gap_eV": 1.4, "density_g_per_cm3": 3.11, "volume_Å3_per_atom": 12.49, "magnetic_order": "ferromagnetic", "kind_of_order_is_decided_in_this_method": true, "net_moment_μB_per_formula_unit": 8.0, "dimensions_of_bonding": 3, "is_polar": false, "nearest_neighbours_Å": {"S–O": 1.42, "Mn–O": 1.91}, "neighbours": {"Mn": "6 O (5 at 1.91 to 2.08 and 1 at 2.76 Å)", "S1 and S2": "4 O at 1.42 to 1.51 Å", "O1, O2, O3 and O5": "1 S at 1.45 to 1.50 Å and 1 Mn at 1.91 to 2.08 Å (S–O–Mn 132 to 171°)", "O4": "1 S at 1.42 Å", "O6": "1 S at 1.51 Å and 2 Mn at 1.96 and 2.76 Å"}, "shortest_distances_of_other_pairs_Å": {"Mn–Mn": 3.85}, "lowest_mixture_of_other_formulas": [{"formula": "MnS2O7", "space_group": "C2", "share_of_atoms": 0.588, "formation_energy_eV_per_atom": -1.643, "structure_is_from": "our own calculations"}, {"formula": "MnSO4", "space_group": "Cmcm", "share_of_atoms": 0.353, "formation_energy_eV_per_atom": -1.848, "structure_is_from": "the Materials Project"}, {"formula": "O2", "share_of_atoms": 0.059}], "energy_above_that_mixture_meV_per_atom": -8}, "measured": ["Measured on Mn2(SO4)3 (hexagonal, R-3): density 3.24 g/cm³.", "Measured on Mn2(SO4)3 (phase not stated): density 3.24 g/cm³ (288 K).", "Measured on Mn2(SO4)3 (phase not stated): formation enthalpy -666.9 kcal/mol (298 K).", "Measured on Mn2(SO4)3 (phase not stated): formation enthalpy -635 kcal/mol (298 K)."], "notes_on_the_results": {"notes": ["Through its 6 O, Mn shares an edge with 1 Mn, and corners with 6 S. Through its 4 O, each S shares corners with 4 Mn.", "The crystal lies 42 meV per atom above another structure of this formula, one from the Materials Project in space group P2_1/c. That structure has a formation energy of −1.668 eV per atom and 12.1 Å³ per atom, and is listed with 68 atoms in its primitive cell. On its own mesh of k-points, that structure's gap is 1.2 eV in r²SCAN+U (a full calculation may find another magnetic order, and a gap that differs by about 1 eV).", "The gap depends on the magnetic order: on the k-points of the final runs in r²SCAN+U, an order with opposed spins at +3.0 meV per Mn has a gap about 0.4 eV wider than the given order's.", "Occupations of the d shells' natural orbitals, out of 1 for each spin, with U = 1.7 eV on Mn: Mn, majority 0.99 × 3, 0.98, 0.46 and minority 0.22, 0.10, 0.08, 0.07, 0.05.", "The electrons with a U may settle in several states, and this is the lowest that a search found in this cell.", "The band gap is direct, at the zone-boundary point k = (1, 0, 0). Both edges of the gap belong to the majority spin. Here k is in the reciprocal axes of the conventional cell."]}, "run_times": {"relaxation_and_ground_state": ["The learned potential PET-OMat, first guess at the structure, which DFT may not use (34 atoms): 17 s on 4 vCPUs (AMD EPYC).", "r²SCAN+U single point, 15 runs (spin-polarised): from 8 s (34 atoms, 24 k-points) to 96 s (68 atoms, 48 k-points) on 16 vCPUs, summing to 5.3 min.", "r²SCAN+U single point, 4 runs (34 atoms, 16 k-points, spin-polarised, light settings): 22 to 42 s each on 4 vCPUs (Intel Xeon), summing to 2.0 min.", "r²SCAN+U search for the lowest filling of the orbitals, 2 runs (34 atoms, 9 k-points, spin-polarised, light settings): 26 to 36 s each on 4 vCPUs (Intel Xeon).", "r²SCAN+U relaxation (34 atoms, 24 k-points, spin-polarised, 9 steps): 27 s on 16 vCPUs (AMD EPYC).", "r²SCAN+U single point with band energies, 2 runs (34 atoms, 96 k-points, spin-polarised): 25 s (bands at 5 k-points) and 33 s (bands at 66 k-points) on 16 vCPUs (AMD EPYC).", "Together these used 2.0 vCPU-hours."]}}